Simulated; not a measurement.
{"formula": "Cu2O", "space_group": "I4_1/amd", "property": "electronic permittivity and Born charges", "method": {"name": "HSE06 perturbation theory, with the ions held, on the structure from r²SCAN", "program": "dft", "known_error": "In our tests of HSE06 on 19 crystals without moments, the electronic permittivity was typically 2% from the measured one, and at worst 35% too low."}, "notes": ["The indices and the reflectance, at normal incidence, hold well below the gap and above the vibrations, and the polarisability is by Clausius and Mossotti's relation. A single permittivity is a mean over directions, and the single index and the reflectance follow from the mean electronic permittivity. The principal indices are listed lowest first, and the birefringence is their spread.", "Tensors have x along a and y in the plane of a and b, and a Born tensor is that of the atom at its site's listed position, with a row for each direction of the field.", "The structure's stability wasn't tested in HSE06.", "The remaining notes are on the crystal's structure and ground state.", "r²SCAN binds monovalent Cu in oxides too weakly against divalent Cu and the metal, by about 0.1 eV for each Cu atom in our test against measurement. So it makes Cu₂O unstable against CuO and Cu, though the real one is stable.", "r²SCAN puts Cu's and Ag's filled d levels too high, so such a compound's gap is typically 0.8 to 1.5 eV too narrow, and can close."], "caution": "Some of these results are doubtful; see the notes after them.", "values": {"electronic_permittivity": 9.02, "refractive_index": 3.0, "principal_refractive_indices": [2.807, 3.098, 3.098], "birefringence": 0.291, "reflectance_below_the_gap": 0.25, "electronic_polarisability_Å3_per_formula_unit": 6.04, "electronic_permittivity_tensor": [[9.6, 0, 0], [0, 9.6, 0], [0, 0, 7.88]], "born_charges_e": [{"site": "Cu", "mean": 0.95, "tensor": [[0.23, 0, 0], [0, 1.58, 0], [0, 0, 1.03]]}, {"site": "O", "mean": -1.89, "tensor": [[-1.81, 0, 0], [0, -1.81, 0], [0, 0, -2.06]]}]}, "measured": ["Measured on Cu2O (phase not stated): electronic permittivity 6.46 (at 5 K or lower).", "Measured on Cu2O (Pn-3m): electronic permittivity 6.2 (298 K).", "Measured on Cu2O (Pn-3m): electronic permittivity 6.46.", "Measured on Cu2O (cuprite, Pn-3m): refractive index 2.849 (red light).", "Measured on Cu2O (amorphous): refractive index 2.963 (at 486 nm, artificial).", "Measured on Cu2O (cuprite, Pn-3m): refractive index 2.848 (single crystal, at 589 nm)."], "structure": {"origin_choice": 2, "cell": {"a": 3.702, "c": 10.151}, "sites": [["Cu", "8e", 0, 0.25, 0.1538], ["O", "4a", 0, 0.75, 0.125]], "relaxed_in": "r²SCAN", "starting_structure": "a calculated one from the Open Quantum Materials Database"}, "ground_state": {"method": "r²SCAN", "program": "dft", "energy_above_hull_meV_per_atom": 126, "magnetic_order": "none"}, "notes_on_the_results": {"notes": ["Those differ slightly, which adds to the error of any difference between the runs, and can by itself fail a check.", "The field's first k-mesh was too coarse, so HSE06's response is from a finer one.", "Where the gap without exact exchange is narrow or closed, as it is here, HSE06's electronic permittivity can be far off.", "The remaining notes are on the crystal's structure and ground state.", "The crystal's relaxation began in space group P4_32_12 with 12 atoms in the primitive cell, and ended within 0.03 Å of the higher symmetry of space group I4_1/amd.", "Another structure of this formula, a measured one (COD 9007497) in space group Pn-3m, lies 100 meV per atom below the crystal."]}, "run_times": {"this_property": ["HSE06 single point (6 atoms, 147 k-points): 8 s on 16 vCPUs (Intel Xeon).", "HSE06 DFPT permittivity and Born charges with their ground state (6 atoms, 147 k-points): 6.4 min on 16 vCPUs (Intel Xeon).", "r²SCAN DFPT permittivity and Born charges with their ground state (6 atoms, 147 k-points): 2.1 min on 4 vCPUs (Intel Xeon).", "r²SCAN DFPT permittivity and Born charges with their ground state (6 atoms, 576 k-points, 1,944-point k-mesh for the density and further k-points of its own for the field's response): 45 s on 16 vCPUs (AMD EPYC).", "HSE06 DFPT permittivity and Born charges with their ground state (6 atoms, 512 k-points, further k-points of its own for the field's response): 69 s on 32 vCPUs (Intel Xeon).", "Together these used 2.7 vCPU-hours."]}}